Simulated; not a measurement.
{"formula": "Zn4GaAl4", "space_group": "I4/mmm", "property": "plasma frequency and Fermi velocity", "method": {"name": "r²SCAN", "program": "The DFT code and BoltzTraP2 26.3.1", "known_error": "In our tests on 28 metals, its plasma frequencies missed the measured ones by 13% in the median and were mostly too high, most of all in the magnets Fe and FeSn, at 1.7 and 2.6 times the measured."}, "notes": ["BoltzTraP2 interpolated the bands from 938 irreducible k-points. The sums over the Fermi surface are at 300 K, without spin–orbit coupling. The plasma frequency is Drude's, unscreened. All electrons are taken to have one mean free path λ, which isn't calculated. Correlations that make electrons heavier are left out."], "values": {"plasma_frequency_eV": 10.64, "rms_fermi_velocity_1e5_m_per_s": 14.1, "resistivity_times_mean_free_path_1e-16_ohm_m2": 6.61, "lowest_plasma_frequency_eV": 10.41, "highest_plasma_frequency_eV": 11.1, "resistivity_times_mean_free_path_along_best_axis_1e-16_ohm_m2": 5.96, "resistivity_times_mean_free_path_along_worst_axis_1e-16_ohm_m2": 6.99}, "structure": {"cell": {"a": 8.401, "c": 3.952}, "sites": [["Zn", "8i", 0.3388, 0, 0], ["Ga", "2a", 0, 0, 0], ["Al", "8h", 0.3313, 0.3313, 0]], "relaxed_in": "r²SCAN", "starting_structure": "a calculated one from the Alexandria database"}, "ground_state": {"method": "r²SCAN", "program": "dft", "energy_above_hull_meV_per_atom": 59, "magnetic_order": "none"}, "notes_on_the_results": {"notes": ["The plasma frequency is 10.41 eV in the ab plane and 11.10 along c, with a root mean square of 10.64. On their own k-mesh, these sums have 0.34 states per eV and atom at the Fermi level.", "The resistivity times λ is 6.99 × 10⁻¹⁶ Ω m² in the ab plane and 5.96 along c, with a harmonic mean of 6.61."]}, "run_times": {"this_property": ["r²SCAN single point with band energies, 2 runs (9 atoms, 320 k-points): 11 s (bands at 78 k-points) and 11 s (bands at 150 k-points) on 4 vCPUs (AMD EPYC).", "r²SCAN single point with band energies, 5 runs (9 atoms, 320 k-points): from 7 s (bands at 357 k-points) to 14 s (bands at 938 k-points) on 16 vCPUs (AMD EPYC), summing to 49 s.", "BoltzTraP2, band interpolation and Boltzmann transport, 4 runs (9 atoms, 6 bands): from 13 s (150 irreducible k-points) to 15 s (938 irreducible k-points) on 4 vCPUs (AMD EPYC), summing to 56 s.", "Together these used 18 vCPU-minutes."]}}